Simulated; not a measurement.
{"formula": "Mg2CuAu4", "space_group": "I4/mmm", "property": "orbital make-up of the electronic states", "method": {"name": "r²SCAN, with Löwdin's projections of the states", "program": "our DFT code", "known_error": "In our tests on 61 crystals, our DFT code and VASP agreed within 0.05 eV on a centre and 1 point on a share nine times in ten, but another choice of orbitals often changes a share by 10 to 60% of itself, and typically moves a centre by 0.1 eV, or by 0.3 for an early metal's d and 0.7 for a metal's p."}, "notes": ["Our DFT code projects the states on free atoms' orbitals, made orthogonal by Löwdin's method, and our own script averages over energy, so counts and shares are approximate.", "A shell's centre is the mean energy of the middle 80% of its filled states, over all its element's atoms, and its marks are the means around their 10% and 90% points. Its count includes its share of the bonds, so a formally empty shell has one too.", "Energies are from the Fermi level, and states are counted down to −12 eV. A shell may have gaps between its marks, so its centre is a mean and needn't be a level. Weight in a distant band can pull a mark far out, and the centre too.", "Densities of states are of both spins, and are converged to about 5%, except beside narrow peaks and in dips. Those at the Fermi level are averaged over about 0.1 eV, so beside a steep edge they take in its tail.", "These states are calculated without spin–orbit coupling, which would split Au 5d."], "caution": "Some of these results are doubtful; see the notes after them.", "structure": {"cell": {"a": 5.674, "c": 7.69}, "sites": [["Mg", "4c", 0, 0.5, 0], ["Cu", "2a", 0, 0, 0], ["Au", "8f", 0.25, 0.25, 0.25]], "relaxed_in": "r²SCAN", "starting_structure": "a calculated one from the Alexandria database"}, "values": {"filled_shells": {"Cu 3d": {"electrons_per_atom": 9.8, "centre_eV": -2.82, "lower_mark_eV": -4.4, "upper_mark_eV": -2.1}, "Au 5d": {"electrons_per_atom": 9.8, "centre_eV": -4.92, "lower_mark_eV": -6.4, "upper_mark_eV": -3.3}}, "states_at_the_fermi_level_per_eV_per_atom": 0.27, "mean_states_per_eV_per_atom_in_ranges_from_the_fermi_level": {"−1.5 to 0 eV": 0.27, "−0.3 to 0 eV": 0.29, "0 to 0.3 eV": 0.29, "0 to 1.5 eV": 0.28}, "shares_at_the_fermi_level_percent": {"Au 5d": 18, "Cu 3d": 5, "the rest": 77}, "states_at_the_fermi_level_per_eV_per_atom_of_its_element": {"Cu 3d": 0.087, "Au 5d": 0.085}}, "ground_state": {"method": "r²SCAN", "program": "our DFT code", "energy_above_hull_meV_per_atom": 67, "magnetic_order": "none"}, "notes_on_the_results": {"notes": ["Within 1.5 eV of the Fermi level the density of states, per eV and atom and averaged over about 0.1 eV, is highest (0.34) at the lower end of that range. Within 1.5 eV of the Fermi level it is lowest (0.21) at +0.55 eV.", "The rest of the states lies in shells that aren't named, such as most elements' outer s, or in no orbital, as between the atoms. At the Fermi level it is so large that the named shells are a poor description. Most metals' empty p shells aren't projected on, so their neighbours' counts and shares take in part of that weight."]}, "run_times": {"this_property": ["Our DFT code, r²SCAN single point with density of states (7 atoms, 9×9×9 k-mesh, 16×16×16 k-mesh for the density of states): 17 s on 16 vCPUs (AMD EPYC)."]}}